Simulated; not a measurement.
{"formula": "BaPt2In2", "space_group": "P4/nmm", "property": "plasma frequency and Fermi velocity", "method": {"name": "r²SCAN", "program": "The DFT code and BoltzTraP2 26.3.1", "known_error": "In our tests on 28 metals, its plasma frequencies missed the measured ones by 13% in the median and were mostly too high, most of all in the magnets Fe and FeSn, at 1.7 and 2.6 times the measured."}, "notes": ["BoltzTraP2 interpolated the bands from 228 irreducible k-points. The sums over the Fermi surface are at 300 K, without spin–orbit coupling. The plasma frequency is Drude's, unscreened. All electrons are taken to have one mean free path λ, which isn't calculated. Correlations that make electrons heavier are left out."], "structure": {"origin_choice": 2, "cell": {"a": 4.808, "c": 10.625}, "sites": [["Ba", "2c", 0.25, 0.25, 0.2366], ["Pt", "2a", 0.75, 0.25, 0], ["Pt", "2c", 0.25, 0.25, 0.6262], ["In", "2b", 0.75, 0.25, 0.5], ["In", "2c", 0.25, 0.25, 0.881]], "relaxed_in": "r²SCAN", "starting_structure": "a calculated one from the Alexandria database"}, "values": {"plasma_frequency_eV": 4.44, "rms_fermi_velocity_1e5_m_per_s": 5.88, "resistivity_times_mean_free_path_1e-16_ohm_m2": 15.5, "lowest_plasma_frequency_eV": 2.89, "highest_plasma_frequency_eV": 5.04, "resistivity_times_mean_free_path_along_best_axis_1e-16_ohm_m2": 11.8, "resistivity_times_mean_free_path_along_worst_axis_1e-16_ohm_m2": 40.9}, "ground_state": {"method": "r²SCAN", "program": "dft", "energy_above_hull_meV_per_atom": 0, "magnetic_order": "none"}, "notes_on_the_results": {"notes": ["The plasma frequency is 5.04 eV in the ab plane and 2.89 along c, with a root mean square of 4.44. On their own k-mesh, these sums have 0.54 states per eV and atom at the Fermi level.", "The resistivity times λ is 11.8 × 10⁻¹⁶ Ω m² in the ab plane and 40.9 along c, with a harmonic mean of 15.5."]}, "run_times": {"this_property": ["r²SCAN single point with band energies (10 atoms, 192 k-points, bands at 40 k-points): 37 s on 4 vCPUs (Intel Xeon).", "r²SCAN single point with band energies, 4 runs (10 atoms, 192 k-points): from 6 s (bands at 93 k-points) to 36 s (bands at 320 k-points) on 16 vCPUs, summing to 77 s.", "BoltzTraP2, band interpolation and Boltzmann transport, 3 runs (10 atoms, 10 bands): from 4 s (40 irreducible k-points) to 5 s (228 irreducible k-points) on 4 vCPUs (AMD EPYC), summing to 13 s.", "Together these used 24 vCPU-minutes."]}}